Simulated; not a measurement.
{"series": "the reactions of one O vacancy (at O200, a vacancy of O) in a stack of SiO₂ on Si(001) (model 3), by the reagent", "what_changes": "the reagent", "about": "These values are gathered from the members' own records, and the series may have further members that aren't given here. A pair of members is compared in the methods that have both. The methods disagree on it if two put it in opposite orders, each by more than any stated margin, and it's otherwise too close to tell if one is within that margin. Signs are counted likewise. A percentage is null where the mean size is within the margin. Agreement between methods doesn't show that they're right.", "quantities": [{"quantity": "the barrier from the start, in eV", "methods_and_checks": ["Plane-wave PAW DFT, with waves that fade out about a cutoff of 510 eV and end at 561, the one k-point (¼, ¼, ¼) and 0.01 eV of Gaussian smearing. A learned potential proposed each route, and r²SCAN and HSE06 each relaxed its ends and its elastic band, unless a member's note says otherwise. The other hybrids are single points on HSE06's path, and the other functionals on r²SCAN's. Each member has its own lowest route, so the partner atoms can differ, as well as what the series changes. A route has a start and an end. Each is this route's own local minimum, with the reactants or the products side by side, and their lowest form can lie well under it. A site alone was relaxed once from the clean stack's structure, with no search for lower forms. Against 10 measured activation energies of H₂'s reaction with dangling bonds and of the H's loss, with zero-point terms, HSE06 was 0.35 eV off on average (16% of their size). That missed our marks, but beat predicting no change between like cases. The others' mean misses were: HISS 0.36 eV (17%), r²SCAN 0.39 eV (18%). At the Si and Ge of a channel, its barriers counted from H₂ in the gas were on average 0.33 eV too low (21%), and its energies to free an H atom 0.48 eV too high (18%). Some of the measured barriers count from H₂ dissolved in the oxide, which could move that first error by 0.1 eV (6%) either way. Those are all in Si, SiGe, SiC or SiO₂, and no other material's, passivant's or step's energy was checked. On SiO₂ on Si(001) (model 3): The disorder of so small a cell leaves a built-in field of about 0.5 V/nm in the film, in HSE06, which shifts its levels with depth."], "members": [{"member": "H₂O", "note": "The step is Si–Si + H₂O → Si–OH + H–Si.", "HSE06": 1.01, "HISS": 1.05, "r²SCAN": 1.02, "r²SCAN+rVV10": 1.04, "RPBE": 1.05}, {"member": "NH₃", "note": "The step is Si–Si + NH₃ → Si–NH₂ + H–Si. In HSE06 and r²SCAN the program warned that an end may lie above its minimum, which would make the barrier from it too low. In HSE06 the path passes a well of at least 0.44 eV, so it is more than one step, and only one of its tops was climbed. In HSE06 the path dips at least 0.44 eV under its end on that side of the top, so the barrier from that dip is higher. In r²SCAN an atom over 5 Å away moves by over 0.4 Å between the ends, so the energies may include a change in the stack itself. In r²SCAN the path passes a well of at least 0.25 eV, so it is more than one step, and only one of its tops was climbed. In r²SCAN the path dips at least 0.25 eV under its end on that side of the top, so the barrier from that dip is higher.", "HSE06": 0.82, "HISS": 0.8, "r²SCAN": 0.86, "r²SCAN+rVV10": 0.87, "RPBE": 0.89}], "agreement": {"margin": 0.05, "all methods": {"on_each_member's_sign": {"agree": 2, "disagree": 0}, "on_each_pair's_order": {"agree": 1, "disagree": 0}}, "HISS against HSE06": {"on_each_member's_sign": {"agree": 2, "disagree": 0}, "on_each_pair's_order": {"agree": 1, "disagree": 0}, "mean_difference": 0.01, "mean_absolute_difference_as_percent_of_the_mean_size": 3.3, "mean_absolute_difference_in_changes_between_members_as_percent_of_their_mean_size": 31.6}, "r²SCAN against HSE06": {"on_each_member's_sign": {"agree": 2, "disagree": 0}, "on_each_pair's_order": {"agree": 1, "disagree": 0}, "mean_difference": 0.025, "mean_absolute_difference_as_percent_of_the_mean_size": 2.7, "mean_absolute_difference_in_changes_between_members_as_percent_of_their_mean_size": 15.8}, "r²SCAN+rVV10 against HSE06": {"on_each_member's_sign": {"agree": 2, "disagree": 0}, "on_each_pair's_order": {"agree": 1, "disagree": 0}, "mean_difference": 0.04, "mean_absolute_difference_as_percent_of_the_mean_size": 4.4, "mean_absolute_difference_in_changes_between_members_as_percent_of_their_mean_size": 10.5}, "RPBE against HSE06": {"on_each_member's_sign": {"agree": 2, "disagree": 0}, "on_each_pair's_order": {"agree": 1, "disagree": 0}, "mean_difference": 0.055, "mean_absolute_difference_as_percent_of_the_mean_size": 6.0, "mean_absolute_difference_in_changes_between_members_as_percent_of_their_mean_size": 15.8}}}, {"quantity": "the reverse barrier, in eV", "methods_and_checks": ["Plane-wave PAW DFT, with waves that fade out about a cutoff of 510 eV and end at 561, the one k-point (¼, ¼, ¼) and 0.01 eV of Gaussian smearing. A learned potential proposed each route, and r²SCAN and HSE06 each relaxed its ends and its elastic band, unless a member's note says otherwise. The other hybrids are single points on HSE06's path, and the other functionals on r²SCAN's. Each member has its own lowest route, so the partner atoms can differ, as well as what the series changes. A route has a start and an end. Each is this route's own local minimum, with the reactants or the products side by side, and their lowest form can lie well under it. A site alone was relaxed once from the clean stack's structure, with no search for lower forms. Against 10 measured activation energies of H₂'s reaction with dangling bonds and of the H's loss, with zero-point terms, HSE06 was 0.35 eV off on average (16% of their size). That missed our marks, but beat predicting no change between like cases. The others' mean misses were: HISS 0.36 eV (17%), r²SCAN 0.39 eV (18%). At the Si and Ge of a channel, its barriers counted from H₂ in the gas were on average 0.33 eV too low (21%), and its energies to free an H atom 0.48 eV too high (18%). Some of the measured barriers count from H₂ dissolved in the oxide, which could move that first error by 0.1 eV (6%) either way. Those are all in Si, SiGe, SiC or SiO₂, and no other material's, passivant's or step's energy was checked. On SiO₂ on Si(001) (model 3): The disorder of so small a cell leaves a built-in field of about 0.5 V/nm in the film, in HSE06, which shifts its levels with depth."], "members": [{"member": "H₂O", "note": "The step is Si–Si + H₂O → Si–OH + H–Si.", "HSE06": 2.18, "HISS": 2.47, "r²SCAN": 2.2, "r²SCAN+rVV10": 2.16, "RPBE": 1.87}, {"member": "NH₃", "note": "The step is Si–Si + NH₃ → Si–NH₂ + H–Si. In HSE06 and r²SCAN the program warned that an end may lie above its minimum, which would make the barrier from it too low. In HSE06 the path passes a well of at least 0.44 eV, so it is more than one step, and only one of its tops was climbed. In HSE06 the path dips at least 0.44 eV under its end on that side of the top, so the barrier from that dip is higher. In r²SCAN an atom over 5 Å away moves by over 0.4 Å between the ends, so the energies may include a change in the stack itself. In r²SCAN the path passes a well of at least 0.25 eV, so it is more than one step, and only one of its tops was climbed. In r²SCAN the path dips at least 0.25 eV under its end on that side of the top, so the barrier from that dip is higher.", "HSE06": 1.0, "HISS": 1.08, "r²SCAN": 1.06, "r²SCAN+rVV10": 1.05, "RPBE": 1.0}], "agreement": {"margin": 0.05, "all methods": {"on_each_member's_sign": {"agree": 2, "disagree": 0}, "on_each_pair's_order": {"agree": 1, "disagree": 0}}, "HISS against HSE06": {"on_each_member's_sign": {"agree": 2, "disagree": 0}, "on_each_pair's_order": {"agree": 1, "disagree": 0}, "mean_difference": 0.185, "mean_absolute_difference_as_percent_of_the_mean_size": 11.6, "mean_absolute_difference_in_changes_between_members_as_percent_of_their_mean_size": 17.8}, "r²SCAN against HSE06": {"on_each_member's_sign": {"agree": 2, "disagree": 0}, "on_each_pair's_order": {"agree": 1, "disagree": 0}, "mean_difference": 0.04, "mean_absolute_difference_as_percent_of_the_mean_size": 2.5, "mean_absolute_difference_in_changes_between_members_as_percent_of_their_mean_size": 3.4}, "r²SCAN+rVV10 against HSE06": {"on_each_member's_sign": {"agree": 2, "disagree": 0}, "on_each_pair's_order": {"agree": 1, "disagree": 0}, "mean_difference": 0.015, "mean_absolute_difference_as_percent_of_the_mean_size": 2.2, "mean_absolute_difference_in_changes_between_members_as_percent_of_their_mean_size": 5.9}, "RPBE against HSE06": {"on_each_member's_sign": {"agree": 2, "disagree": 0}, "on_each_pair's_order": {"agree": 1, "disagree": 0}, "mean_difference": -0.155, "mean_absolute_difference_as_percent_of_the_mean_size": 9.7, "mean_absolute_difference_in_changes_between_members_as_percent_of_their_mean_size": 26.3}}}, {"quantity": "the reaction energy, in eV", "methods_and_checks": ["Plane-wave PAW DFT, with waves that fade out about a cutoff of 510 eV and end at 561, the one k-point (¼, ¼, ¼) and 0.01 eV of Gaussian smearing. A learned potential proposed each route, and r²SCAN and HSE06 each relaxed its ends and its elastic band, unless a member's note says otherwise. The other hybrids are single points on HSE06's path, and the other functionals on r²SCAN's. Each member has its own lowest route, so the partner atoms can differ, as well as what the series changes. A route has a start and an end. Each is this route's own local minimum, with the reactants or the products side by side, and their lowest form can lie well under it. A site alone was relaxed once from the clean stack's structure, with no search for lower forms. Against 10 measured activation energies of H₂'s reaction with dangling bonds and of the H's loss, with zero-point terms, HSE06 was 0.35 eV off on average (16% of their size). That missed our marks, but beat predicting no change between like cases. The others' mean misses were: HISS 0.36 eV (17%), r²SCAN 0.39 eV (18%). At the Si and Ge of a channel, its barriers counted from H₂ in the gas were on average 0.33 eV too low (21%), and its energies to free an H atom 0.48 eV too high (18%). Some of the measured barriers count from H₂ dissolved in the oxide, which could move that first error by 0.1 eV (6%) either way. Those are all in Si, SiGe, SiC or SiO₂, and no other material's, passivant's or step's energy was checked. On SiO₂ on Si(001) (model 3): The disorder of so small a cell leaves a built-in field of about 0.5 V/nm in the film, in HSE06, which shifts its levels with depth."], "members": [{"member": "H₂O", "note": "The step is Si–Si + H₂O → Si–OH + H–Si.", "HSE06": -1.17, "HISS": -1.42, "r²SCAN": -1.18, "r²SCAN+rVV10": -1.12, "RPBE": -0.82}, {"member": "NH₃", "note": "The step is Si–Si + NH₃ → Si–NH₂ + H–Si. In HSE06 and r²SCAN the program warned that an end may lie above its minimum, which would make the barrier from it too low. In HSE06 the path passes a well of at least 0.44 eV, so it is more than one step, and only one of its tops was climbed. In HSE06 the path dips at least 0.44 eV under its end on that side of the top, so the barrier from that dip is higher. In r²SCAN an atom over 5 Å away moves by over 0.4 Å between the ends, so the energies may include a change in the stack itself. In r²SCAN the path passes a well of at least 0.25 eV, so it is more than one step, and only one of its tops was climbed. In r²SCAN the path dips at least 0.25 eV under its end on that side of the top, so the barrier from that dip is higher.", "HSE06": -0.18, "HISS": -0.28, "r²SCAN": -0.2, "r²SCAN+rVV10": -0.18, "RPBE": -0.11}], "agreement": {"margin": 0.05, "all methods": {"on_each_member's_sign": {"agree": 2, "disagree": 0}, "on_each_pair's_order": {"agree": 1, "disagree": 0}}, "HISS against HSE06": {"on_each_member's_sign": {"agree": 2, "disagree": 0}, "on_each_pair's_order": {"agree": 1, "disagree": 0}, "mean_difference": -0.175, "mean_absolute_difference_as_percent_of_the_mean_size": 25.9, "mean_absolute_difference_in_changes_between_members_as_percent_of_their_mean_size": 15.2}, "r²SCAN against HSE06": {"on_each_member's_sign": {"agree": 2, "disagree": 0}, "on_each_pair's_order": {"agree": 1, "disagree": 0}, "mean_difference": -0.015, "mean_absolute_difference_as_percent_of_the_mean_size": 2.2, "mean_absolute_difference_in_changes_between_members_as_percent_of_their_mean_size": 1.0}, "r²SCAN+rVV10 against HSE06": {"on_each_member's_sign": {"agree": 2, "disagree": 0}, "on_each_pair's_order": {"agree": 1, "disagree": 0}, "mean_difference": 0.025, "mean_absolute_difference_as_percent_of_the_mean_size": 3.7, "mean_absolute_difference_in_changes_between_members_as_percent_of_their_mean_size": 5.1}, "RPBE against HSE06": {"on_each_member's_sign": {"agree": 2, "disagree": 0}, "on_each_pair's_order": {"agree": 1, "disagree": 0}, "mean_difference": 0.21, "mean_absolute_difference_as_percent_of_the_mean_size": 31.1, "mean_absolute_difference_in_changes_between_members_as_percent_of_their_mean_size": 28.3}}}]}